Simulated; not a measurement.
{"formula": "K2NaCeCl6", "space_group": "P2_1/c", "property": "band gap", "method": {"name": "HSE06, without phonons or spin–orbit coupling", "program": "dft", "known_error": "We have no test on such magnets, and in our tests on 44 magnetic insulators of 3d metals HSE06 missed the measured gap by 0.7 eV on average."}, "notes": ["Coordinates of k are in the reciprocal axes of the conventional cell.", "The remaining notes are on the crystal's structure and ground state.", "r²SCAN+U can choose the wrong magnetic order, or give one to a crystal that really has none."], "caution": "The crystal's structure or ground state is in some doubt; see the notes after the results.", "structure": {"cell": {"a": 7.302, "b": 7.727, "c": 12.677, "beta": 123.94}, "sites": [["K", "4e", 0.2188, 0.0753, 0.7459], ["Na", "2a", 0, 0, 0], ["Ce", "2d", 0.5, 0, 0.5], ["Cl", "4e", 0.1391, 0.1949, 0.4444], ["Cl", "4e", 0.2497, 0.7022, 0.4401], ["Cl", "4e", 0.3641, 0.038, 0.2499]], "relaxed_in": "r²SCAN+U (U = 1 eV on Ce)", "starting_structure": "a calculated one from the Alexandria database"}, "values": {"band_gap_eV": 4.86, "gap_type": "direct", "valence_top_at": "zone-boundary point k = (0.5, 0, 0)", "conduction_bottom_at": "zone-boundary point k = (0.5, 0, 0)", "least_direct_gap_eV": 4.86, "sizes_of_the_largest_moments_within_atomic_spheres_μB": {"Ce": 0.98}}, "ground_state": {"method": "r²SCAN+U", "program": "dft", "energy_above_hull_meV_per_atom": 27, "band_gap_eV": 2.17, "magnetic_order": "ferromagnetic", "kind_of_order_is_decided_in_this_method": false}, "notes_on_the_results": {"notes": ["Both edges belong to the majority spin.", "The valence bands are as high at Γ, to within 0.01 eV.", "The remaining notes are on the crystal's structure and ground state.", "The magnetic order is undecided, since the lowest states are too close to rank with confidence. The spins lie 7.3 Å or more apart and hardly couple, so they would be paramagnetic at all but the lowest temperatures."]}, "run_times": {"this_property": ["HSE06 single point with band energies (20 atoms, 12 k-points, bands at 7 k-points, spin-polarised): 13 min on 16 vCPUs (Intel Xeon)."]}}